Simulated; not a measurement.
{"formula": "Ga2GeO4", "space_group": "Ama2", "property": "surface energy and band edges", "of": {"face": "(1 0 0)", "terminations": ["GeO, with O at 1.42 Å beneath it as cut", "O, with Ga at 0.23 Å beneath it as cut"]}, "method": {"name": "r²SCAN on a slab, with HSE06 for the band edges that are marked so", "program": "dft", "known_error": "In our tests on ten faces, ionisation energies were on average 0.4 eV off in HSE06 and 0.8 in r²SCAN, and up to 1.1 and 1.7 too low (MgO), and seven faces' affinities 0.3 and 0.4 eV off on average, and up to 0.9 and 1.2; the surface energy is untested."}, "notes": ["The band edges are the crystal's own, and leave out the face's states in the gap, which either side may hold.", "The cut breaks 4.0 Ga–O (1.89 Å) and 4.0 Ge–O (1.98 Å) bonds per nm², for the two new faces together.", "The slab's two sides differ, so its energy and stress are their means, and any pair of numbers is in the order of the terminations.", "The slab is bare and stoichiometric. A learned potential (PET-OMat) chose its cut and starting positions, from which r²SCAN relaxed it, with its middle held. A reconstruction may have been missed.", "The remaining notes are on the crystal's structure and ground state.", "The gap in r²SCAN is typically 20 to 30% too narrow, by our tests."], "values": {"mean_surface_energy_J_per_m2": 0.68, "ionisation_energy_eV": [6.89, 6.78], "electron_affinity_eV": [3.03, 2.91], "ionisation_energy_hse06_eV": [7.31, 7.21], "electron_affinity_hse06_eV": [2.66, 2.56], "empty_surface_states_below_conduction_bottom_eV": 0.33, "mean_tensile_surface_stress_averaged_over_directions_N_per_m": 0.3, "outer_atoms_move_out_from_slab_middle_A": [{"Ge": -0.3, "O": -0.08}, {"O": -0.05}]}, "structure": {"cell": {"a": 8.284, "b": 9.78, "c": 5.077}, "sites": [["Ga", "8c", 0.0505, 0.1667, 0], ["Ge", "4b", 0.25, 0.0807, 0.4879], ["O", "4a", 0, 0, 0.1148], ["O", "4b", 0.25, 0.1902, 0.1768], ["O", "8c", 0.0786, 0.1971, 0.6438]], "relaxed_in": "r²SCAN", "starting_structure": "a guess, made by putting other elements into another crystal's structure, and relaxing or resizing it with learned potentials", "slab": {"atoms": 42, "thickness_A": 24.9, "surface_cell": {"a": 5.08, "b": 5.51, "gamma": 62.6}}}, "ground_state": {"method": "r²SCAN", "program": "dft", "energy_above_hull_meV_per_atom": 124, "magnetic_order": "none"}, "notes_on_the_results": {"notes": ["Another cut of this face gives 0.67 J/m²."]}, "run_times": {"this_property": ["The learned potential PET-OMat, first guess at the structure, which DFT may not use (14 atoms): 11 s on 4 vCPUs (AMD EPYC).", "The learned potential PET-OMat, screening and relaxations of candidate slabs, 4 runs (at most 128 atoms): from 2.0 min (1 face) to 11 min (13 faces) on 16 vCPUs (AMD EPYC), summing to 22 min.", "r²SCAN single point, 23 runs: from 11 s (28 atoms, 16 k-points, cell with vacuum) to 9.8 min (140 atoms, 36 k-points, cell with vacuum) on 16 vCPUs (AMD EPYC), summing to 30 min.", "r²SCAN single point, 9 runs: from 8 s (14 atoms, 48 k-points) to 30 s (42 atoms, 6 k-points, cell with vacuum) on 4 vCPUs (AMD EPYC), summing to 2.7 min.", "r²SCAN relaxation in a fixed cell, 10 runs (cell with vacuum): from 20 s (28 atoms, 12 k-points, 6 steps) to 2.7 min (140 atoms, 4 k-points, 11 steps) on 16 vCPUs (AMD EPYC), summing to 9.1 min.", "r²SCAN single point with band energies, 5 runs (cell with vacuum): from 45 s (42 atoms, 16 k-points, bands at 38 k-points) to 3.2 min (140 atoms, 6 k-points, bands at 14 k-points) on 16 vCPUs (AMD EPYC), summing to 8.8 min.", "r²SCAN single point with band energies, 2 runs (14 atoms, bands at 1 k-point): 8 s (32 k-points) and 8 s (48 k-points) on 4 vCPUs (AMD EPYC).", "HSE06 single point with band energies (14 atoms, 32 k-points, bands at 2 k-points): 15 s on 16 vCPUs (AMD EPYC).", "HSE06 single point, 5 runs (cell with vacuum): from 30 s (28 atoms, 9 k-points) to 3.3 min (84 atoms, 4 k-points) on 16 vCPUs (AMD EPYC), summing to 7.2 min.", "Together these used 21 vCPU-hours.", "These runs were for 7 cuts of its faces together."]}}